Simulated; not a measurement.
{"subject": "A step of wet etching: the Si–O bond of SiF₃–OSiH₃, attacked in water by HF₂⁻, with 3 further water molecules", "context": "The cluster is a free molecule that stands for one site of SiO₂, with no lattice to hold it. The etchant is met in buffered and dilute HF. Clusters and etchants are crossed systematically, so this needn't be a workable etch, and one step's rate isn't a film's etch rate.", "cluster_smiles": "F[Si:1](F)(F)[O:2][SiH3]", "etchant_smiles": "[F-:3].F", "numbered_atoms": "1 is the centre, 2 leaves it, and 3 or an atom like it attacks. Protons on N, O, S and halogens are free to move, so the names are of the starting forms.", "total_charge": -1, "method": {"search": "A learned potential (OrbMol-v2), with a correction for the solvent that we fitted to DFT, searched at random for the complexes, intermediates and saddles, with protons passing directly or by way of the other molecules. It kept only paths on which the named etchant breaks the named bond, though a water may bind the centre too, and which leave the cluster's other bonds whole. So an attack by another of the molecules, on another bond or on a capping group may be faster. Most of that search ran on a quicker network that we taught to copy the potential, which then refined the lowest. All structures are closed shells, so no path by way of radicals, or of the solid's own electrons and holes, was searched.", "structures_and_vibrations": "B3LYP-D4 in PySCF, in a C-PCM continuum of water with SMD's radii (but at least 2 Å for metals), then converged the lowest candidates, followed each saddle downhill to both its ends by relaxations in short steps, and gave the vibrations, by differences of its forces. Its basis is def2-SVP on H to F, and def2-TZVP on heavier atoms without the main groups' f functions, with diffuse functions on N, chalcogens and halogens. Every structure, vibration and energy here is from DFT or beyond. ", "energies": "Final energies are single points by PySCF, in the def2-TZVPD basis with density fitting, in SMD's continuum of water at 25 °C, with SMD18's radii for Br and I and at least 2 Å for each metal. Elements past Kr have def2's scalar-relativistic core potentials, and there is no other relativity, no spin–orbit coupling and no counterpoise correction. The second continuum is C-PCM, with 1.2 times the van der Waals radii (1.32 Å for H, and at least 2.4 Å for metals) and no surface tensions. The values in a vacuum are on the same structures. There most ions with two or more negative charges don't bind their last electrons, which only the basis holds in. CCSD(T) is a composite estimate of its basis limit in a vacuum, with ωB97M-V's solvation energy added: Hartree–Fock in quadruple zeta, MP2's correlation extrapolated from triple and quadruple zeta (both by PySCF), and Psi4's DLPNO-CCSD(T) less its local MP2 in triple zeta, with its normal cut-offs, but for a tight one on pairs and looser ones on triples. The bases are jun-cc-pV(n+d)Z for H, B to F and Al to Cl, cc-pwCVnZ for the d block, and aug-cc-pwCVnZ less its highest diffuse shell for the heavier p block, with core potentials from Cu on. The d block's outer cores and the heavier p block's d shells are correlated, and other cores are frozen. On 14 small reactions of ours, the local approximation was 0.014 eV (0.6% of their mean size) from canonical CCSD(T) on average, and at most 0.04 eV (3%), and bound every complex a little too weakly.", "charges_and_bond_orders": "Charges, Wiberg's bond orders (both in intrinsic atomic orbitals) and frontier levels are ωB97M-V's in SMD. Atoms are numbered by their lines in that point's own structure, and angles are in degrees.", "free_energies": "A free energy adds to each method's energy the zero-point and thermal terms of a rigid rotor and harmonic oscillator, with Grimme's free-rotor entropy for soft modes, at 1 mol/L. Each state is the lowest arrangement that was found for it, with no symmetry number or entropy of conformers, so values are for one bond. Changes of conformer and of hydrogen bonds, the moves of protons away from an intermediate's centre or within the reactants' and products' complexes, and a metal's uptake of water are all taken to be fast.", "barriers_and_rates": "The barrier is the largest rise in free energy along the path, from the separate reactants, their complex, or any intermediate that is reached before that rise's top. B3LYP-D4, with estimated thermal terms, judges which minima off the path are so reached. But where such a minimum seemed deep enough to raise the barrier, and its way in lay within about 30 kJ/mol of that top, ωB97M-V at 25 °C settles it for all methods. Every method's barrier is along the path that is lowest by ωB97M-V, which needn't be its own lowest. Rates are Eyring's, with no tunnelling or recrossing. The continuum is that of pure water at 25 °C at every temperature, which is a rough stand-in for a hot or concentrated bath, and its own entropy is counted in the energy. Bringing molecules together costs a gas's entropy here, so a barrier from the separate reactants probably grows too fast with temperature, by roughly 15 kJ/mol in 100 K, and these rates give no reliable activation energy."}, "known_errors": "These calculations missed their check against measurements, in every method. On 31 measured rates of molecules in water, ωB97M-V's barriers are 13 kJ/mol (17%) off on average, which is over a hundredfold in rate. It orders 49 of 53 clearly different pairs of molecules' rates rightly, but its differences are about as far off as the measured ones are large. Against 19 etch rates of Si, Ge and their compounds, each taken as one site's barrier, it's 27 kJ/mol (30%) off, and orders only 16 of 21 clear pairs rightly, so it doesn't predict selectivities. Its 22 activation energies are 30 kJ/mol (51%) too low on average. No molecule tested an oxidation, fluoride's attack on Si, or any bond of Si or Ge but Si–O, and nothing tested HfO₂, ZrO₂, a low-k film or any III–V compound but AlN. For Si–O bonds, ωB97M-V's barriers are 13 kJ/mol (19%) too high on average for four methylsiloxanes with H₃O⁺ and OH⁻, but 30 (30%) too low against six etch rates of silica. In our own tests, three new searches in place of the one, with an earlier and less thorough way of following them up, moved 102 barriers by 4 kJ/mol (6%) on average, 13 of them by over 10, and by at most 26. Converging and vibrating the structures again in a triple-zeta basis on every atom moved 21 smaller cases' barriers by 1.2 kJ/mol (1.4%) on average, and by at most 4. The forces leave out the grid's response. Adding it, on a finer grid, moved 34 structures' free energies by 0.3 kJ/mol on average (0.4% of a typical barrier), and by at most 3.", "separate_reactants": {"about": "The zero of every level is the cluster alone at 1 mol/L, and the etchant together with its waters at 1 mol/L, each in the continuum. The etchant's waters are arranged as in a further search, for forms with fewer hydrogen bonds, whose softer vibrations lower the free energy. ", "cluster": {"centre": "Si2", "centre's_charge": 2.16, "centre's_neighbours": [{"atoms": "Si2–O5", "group": "O(Si), which leaves", "length_ang": 1.569, "bond_order": 0.81, "charge": -1.02, "hydrogen_bonds_accepted": 0}, {"atoms": "Si2–F1", "group": "F", "length_ang": 1.585, "bond_order": 0.66, "charge": -0.57, "hydrogen_bonds_accepted": 0, "angle_from_the_leaving_atom": 112}, {"atoms": "Si2–F3", "group": "F", "length_ang": 1.586, "bond_order": 0.66, "charge": -0.57, "hydrogen_bonds_accepted": 0, "angle_from_the_leaving_atom": 112}, {"atoms": "Si2–F4", "group": "F", "length_ang": 1.586, "bond_order": 0.66, "charge": -0.57, "hydrogen_bonds_accepted": 0, "angle_from_the_leaving_atom": 112}], "highest_filled_eV": -11.712, "lowest_empty_eV": 0.612}, "etchant_with_its_waters": {"molecules": "HF₂⁻ + 3 H₂O", "highest_filled_eV": -11.33, "imaginary_modes_counted_as_real_per_cm": ["52i"]}}, "mechanism": "associative: the centre takes a new group, and the bond breaks afterwards", "lowest_path_found": [{"point": "saddle 1", "what": "Between the two ends of its descents, Si2–F8 forms and H15 moves from F8 to F7.", "unstable_mode_per_cm": "122i", "that_mode_mostly_changes": ["Si2–F8"], "free_energy_at_25_C_kJ_per_mol": {"ωB97M-V": 26.1, "PBE0-D3(BJ)": 32.0, "r²SCAN-D4": 20.4, "LC-ωPBE-D3(BJ)": 34.6, "CCSD(T)": 36.5, "ωB97M-V in C-PCM": 29.4}, "energy_without_thermal_terms_by_ωB97M-V_kJ_per_mol": -40.5, "centre": "Si2", "centre's_charge": 2.09, "centre's_neighbours": [{"atoms": "Si2–O5", "group": "O(Si), which leaves", "length_ang": 1.595, "bond_order": 0.78, "charge": -1.02, "hydrogen_bonds_accepted": 0}, {"atoms": "Si2–F1", "group": "F", "length_ang": 1.592, "bond_order": 0.65, "charge": -0.57, "hydrogen_bonds_accepted": 0, "angle_from_the_leaving_atom": 118}, {"atoms": "Si2–F3", "group": "F", "length_ang": 1.614, "bond_order": 0.61, "charge": -0.6, "hydrogen_bonds_accepted": 0, "angle_from_the_leaving_atom": 103}, {"atoms": "Si2–F4", "group": "F", "length_ang": 1.591, "bond_order": 0.65, "charge": -0.57, "hydrogen_bonds_accepted": 0, "angle_from_the_leaving_atom": 119}, {"atoms": "Si2–F8", "group": "F", "length_ang": 2.346, "bond_order": 0.16, "charge": -0.59, "hydrogen_bonds_accepted": 1, "angle_from_the_leaving_atom": 81}], "other_changing_bonds": [{"atoms": "F7–H15", "length_ang": 1.121, "bond_order": 0.43}, {"atoms": "F8–H15", "length_ang": 1.163, "bond_order": 0.39}], "other_imaginary_modes_counted_as_real_per_cm": ["11i"]}, {"point": "intermediate 1", "what": "an adduct", "molecules": "Si₂H₃OF₄⁻ + HF + 3 H₂O", "free_energy_at_25_C_kJ_per_mol": {"ωB97M-V": -12.4, "PBE0-D3(BJ)": -8.7, "r²SCAN-D4": -17.3, "LC-ωPBE-D3(BJ)": -6.7, "CCSD(T)": -4.9, "ωB97M-V in C-PCM": -15.6}, "energy_without_thermal_terms_by_ωB97M-V_kJ_per_mol": -89.4, "centre": "Si2", "centre's_charge": 2.05, "centre's_neighbours": [{"atoms": "Si2–O5", "group": "O(Si), which leaves", "length_ang": 1.659, "bond_order": 0.67, "charge": -1.01, "hydrogen_bonds_accepted": 1}, {"atoms": "Si2–F1", "group": "F", "length_ang": 1.634, "bond_order": 0.6, "charge": -0.6, "hydrogen_bonds_accepted": 0, "angle_from_the_leaving_atom": 121}, {"atoms": "Si2–F3", "group": "F", "length_ang": 1.695, "bond_order": 0.52, "charge": -0.63, "hydrogen_bonds_accepted": 0, "angle_from_the_leaving_atom": 92}, {"atoms": "Si2–F4", "group": "F", "length_ang": 1.632, "bond_order": 0.6, "charge": -0.6, "hydrogen_bonds_accepted": 0, "angle_from_the_leaving_atom": 120}, {"atoms": "Si2–F7", "group": "F", "length_ang": 1.703, "bond_order": 0.5, "charge": -0.61, "hydrogen_bonds_accepted": 1, "angle_from_the_leaving_atom": 91}]}, {"point": "saddle 2", "what": "Between the two ends of its descents, Si2–F7 forms, H16 moves from O9 to O11 and H17 moves from F7 to O9.", "unstable_mode_per_cm": "47i", "that_mode_mostly_changes": ["Si2–F7"], "free_energy_at_25_C_kJ_per_mol": {"ωB97M-V": 7.6, "PBE0-D3(BJ)": 15.9, "r²SCAN-D4": 2.4, "LC-ωPBE-D3(BJ)": 16.6, "CCSD(T)": 18.4, "ωB97M-V in C-PCM": 5.2}, "energy_without_thermal_terms_by_ωB97M-V_kJ_per_mol": -72.9, "centre": "Si2", "centre's_charge": 2.03, "centre's_neighbours": [{"atoms": "Si2–O5", "group": "O(Si), which leaves", "length_ang": 1.693, "bond_order": 0.63, "charge": -1.01, "hydrogen_bonds_accepted": 1}, {"atoms": "Si2–F1", "group": "F", "length_ang": 1.635, "bond_order": 0.58, "charge": -0.61, "hydrogen_bonds_accepted": 0, "angle_from_the_leaving_atom": 105}, {"atoms": "Si2–F3", "group": "F", "length_ang": 1.657, "bond_order": 0.57, "charge": -0.62, "hydrogen_bonds_accepted": 0, "angle_from_the_leaving_atom": 152}, {"atoms": "Si2–F4", "group": "F", "length_ang": 1.674, "bond_order": 0.54, "charge": -0.63, "hydrogen_bonds_accepted": 0, "angle_from_the_leaving_atom": 89}, {"atoms": "Si2–F7", "group": "FH", "length_ang": 2.696, "bond_order": 0.07, "charge": -0.56, "hydrogen_bonds_accepted": 0, "angle_from_the_leaving_atom": 78}, {"atoms": "Si2–F8", "group": "F", "length_ang": 1.69, "bond_order": 0.52, "charge": -0.62, "hydrogen_bonds_accepted": 0, "angle_from_the_leaving_atom": 89}], "other_changing_bonds": [{"atoms": "F7–H17", "length_ang": 1.011, "bond_order": 0.56}, {"atoms": "O9–H17", "length_ang": 1.417, "bond_order": 0.26}]}, {"point": "intermediate 2", "what": "an adduct", "molecules": "Si₂H₃OF₅²⁻ + H₃O⁺ + 2 H₂O", "free_energy_at_25_C_kJ_per_mol": {"ωB97M-V": -23.6, "PBE0-D3(BJ)": -14.4, "r²SCAN-D4": -33.8, "LC-ωPBE-D3(BJ)": -14.7, "CCSD(T)": -7.2, "ωB97M-V in C-PCM": -17.6}, "energy_without_thermal_terms_by_ωB97M-V_kJ_per_mol": -115.2, "centre": "Si2", "centre's_charge": 1.99, "centre's_neighbours": [{"atoms": "Si2–O5", "group": "O(Si), which leaves", "length_ang": 1.797, "bond_order": 0.49, "charge": -0.98, "hydrogen_bonds_accepted": 1}, {"atoms": "Si2–F1", "group": "F", "length_ang": 1.719, "bond_order": 0.48, "charge": -0.62, "hydrogen_bonds_accepted": 1, "angle_from_the_leaving_atom": 90}, {"atoms": "Si2–F3", "group": "F", "length_ang": 1.699, "bond_order": 0.51, "charge": -0.65, "hydrogen_bonds_accepted": 0, "angle_from_the_leaving_atom": 91}, {"atoms": "Si2–F4", "group": "F", "length_ang": 1.706, "bond_order": 0.49, "charge": -0.64, "hydrogen_bonds_accepted": 0, "angle_from_the_leaving_atom": 90}, {"atoms": "Si2–F7", "group": "F", "length_ang": 1.698, "bond_order": 0.52, "charge": -0.65, "hydrogen_bonds_accepted": 0, "angle_from_the_leaving_atom": 179}, {"atoms": "Si2–F8", "group": "F", "length_ang": 1.733, "bond_order": 0.47, "charge": -0.62, "hydrogen_bonds_accepted": 1, "angle_from_the_leaving_atom": 89}]}, {"point": "saddle 3", "what": "Between the two ends of its descents, H15 moves from O11 to O5.", "unstable_mode_per_cm": "525i", "that_mode_mostly_changes": ["O11–H15", "O5–H15"], "free_energy_at_25_C_kJ_per_mol": {"ωB97M-V": -32.1, "PBE0-D3(BJ)": -22.7, "r²SCAN-D4": -42.5, "LC-ωPBE-D3(BJ)": -23.6, "CCSD(T)": -16.7, "ωB97M-V in C-PCM": -29.7}, "energy_without_thermal_terms_by_ωB97M-V_kJ_per_mol": -116.6, "note": "By ωB97M-V, with the thermal terms, it lies under a neighbouring minimum, and so is no barrier from that side.", "centre": "Si2", "centre's_charge": 2.0, "centre's_neighbours": [{"atoms": "Si2–O5", "group": "OH(Si), which leaves", "length_ang": 1.844, "bond_order": 0.44, "charge": -0.91, "hydrogen_bonds_accepted": 0}, {"atoms": "Si2–F1", "group": "F", "length_ang": 1.707, "bond_order": 0.49, "charge": -0.62, "hydrogen_bonds_accepted": 1, "angle_from_the_leaving_atom": 89}, {"atoms": "Si2–F3", "group": "F", "length_ang": 1.692, "bond_order": 0.51, "charge": -0.65, "hydrogen_bonds_accepted": 0, "angle_from_the_leaving_atom": 90}, {"atoms": "Si2–F4", "group": "F", "length_ang": 1.699, "bond_order": 0.5, "charge": -0.63, "hydrogen_bonds_accepted": 0, "angle_from_the_leaving_atom": 87}, {"atoms": "Si2–F7", "group": "F", "length_ang": 1.686, "bond_order": 0.53, "charge": -0.64, "hydrogen_bonds_accepted": 0, "angle_from_the_leaving_atom": 179}, {"atoms": "Si2–F8", "group": "F", "length_ang": 1.721, "bond_order": 0.48, "charge": -0.62, "hydrogen_bonds_accepted": 1, "angle_from_the_leaving_atom": 88}], "other_changing_bonds": [{"atoms": "O5–H15", "length_ang": 1.198, "bond_order": 0.42}, {"atoms": "O11–H15", "length_ang": 1.22, "bond_order": 0.41}]}, {"point": "intermediate 3", "what": "an adduct", "molecules": "Si₂H₄OF₅⁻ + 3 H₂O", "free_energy_at_25_C_kJ_per_mol": {"ωB97M-V": -34.0, "PBE0-D3(BJ)": -21.7, "r²SCAN-D4": -39.4, "LC-ωPBE-D3(BJ)": -23.4, "CCSD(T)": -21.2, "ωB97M-V in C-PCM": -32.7}, "energy_without_thermal_terms_by_ωB97M-V_kJ_per_mol": -122.7, "centre": "Si2", "centre's_charge": 2.0, "centre's_neighbours": [{"atoms": "Si2–O5", "group": "OH(Si), which leaves", "length_ang": 1.894, "bond_order": 0.39, "charge": -0.85, "hydrogen_bonds_accepted": 0}, {"atoms": "Si2–F1", "group": "F", "length_ang": 1.699, "bond_order": 0.5, "charge": -0.61, "hydrogen_bonds_accepted": 1, "angle_from_the_leaving_atom": 88}, {"atoms": "Si2–F3", "group": "F", "length_ang": 1.685, "bond_order": 0.52, "charge": -0.65, "hydrogen_bonds_accepted": 0, "angle_from_the_leaving_atom": 88}, {"atoms": "Si2–F4", "group": "F", "length_ang": 1.692, "bond_order": 0.5, "charge": -0.63, "hydrogen_bonds_accepted": 0, "angle_from_the_leaving_atom": 86}, {"atoms": "Si2–F7", "group": "F", "length_ang": 1.676, "bond_order": 0.54, "charge": -0.64, "hydrogen_bonds_accepted": 0, "angle_from_the_leaving_atom": 179}, {"atoms": "Si2–F8", "group": "F", "length_ang": 1.711, "bond_order": 0.49, "charge": -0.62, "hydrogen_bonds_accepted": 1, "angle_from_the_leaving_atom": 88}]}, {"point": "saddle 4", "what": "Between the two ends of its descents, Si2–O5 breaks.", "unstable_mode_per_cm": "59i", "that_mode_mostly_changes": ["Si2–O5"], "free_energy_at_25_C_kJ_per_mol": {"ωB97M-V": -8.1, "PBE0-D3(BJ)": 0.7, "r²SCAN-D4": -13.0, "LC-ωPBE-D3(BJ)": 4.3, "CCSD(T)": -0.9, "ωB97M-V in C-PCM": -7.8}, "energy_without_thermal_terms_by_ωB97M-V_kJ_per_mol": -91.6, "centre": "Si2", "centre's_charge": 2.08, "centre's_neighbours": [{"atoms": "Si2–O5", "group": "OH(Si), which leaves", "length_ang": 3.044, "bond_order": 0.04, "charge": -0.89, "hydrogen_bonds_accepted": 1}, {"atoms": "Si2–F1", "group": "F", "length_ang": 1.624, "bond_order": 0.6, "charge": -0.61, "hydrogen_bonds_accepted": 0, "angle_from_the_leaving_atom": 175}, {"atoms": "Si2–F3", "group": "F", "length_ang": 1.669, "bond_order": 0.55, "charge": -0.62, "hydrogen_bonds_accepted": 0, "angle_from_the_leaving_atom": 79}, {"atoms": "Si2–F4", "group": "F", "length_ang": 1.641, "bond_order": 0.59, "charge": -0.61, "hydrogen_bonds_accepted": 0, "angle_from_the_leaving_atom": 71}, {"atoms": "Si2–F7", "group": "F", "length_ang": 1.691, "bond_order": 0.53, "charge": -0.61, "hydrogen_bonds_accepted": 1, "angle_from_the_leaving_atom": 91}, {"atoms": "Si2–F8", "group": "F", "length_ang": 1.641, "bond_order": 0.59, "charge": -0.61, "hydrogen_bonds_accepted": 0, "angle_from_the_leaving_atom": 73}]}, {"point": "the products' complex", "molecules": "SiH₂OF₅⁻ + SiH₄O + 2 H₂O", "free_energy_at_25_C_kJ_per_mol": {"ωB97M-V": -38.9, "PBE0-D3(BJ)": -24.8, "r²SCAN-D4": -41.3, "LC-ωPBE-D3(BJ)": -27.9, "CCSD(T)": -27.5, "ωB97M-V in C-PCM": -34.7}, "energy_without_thermal_terms_by_ωB97M-V_kJ_per_mol": -126.9, "centre": "Si2", "centre's_charge": 2.01, "centre's_neighbours": [{"atoms": "Si2–O5", "group": "OH(Si), which leaves", "length_ang": 3.772, "bond_order": 0, "charge": -0.91, "hydrogen_bonds_accepted": 1}, {"atoms": "Si2–F1", "group": "F", "length_ang": 1.681, "bond_order": 0.53, "charge": -0.64, "hydrogen_bonds_accepted": 0}, {"atoms": "Si2–F3", "group": "F", "length_ang": 1.698, "bond_order": 0.51, "charge": -0.64, "hydrogen_bonds_accepted": 0}, {"atoms": "Si2–F4", "group": "F", "length_ang": 1.721, "bond_order": 0.47, "charge": -0.61, "hydrogen_bonds_accepted": 1}, {"atoms": "Si2–F7", "group": "F", "length_ang": 1.687, "bond_order": 0.52, "charge": -0.65, "hydrogen_bonds_accepted": 0}, {"atoms": "Si2–F8", "group": "F", "length_ang": 1.684, "bond_order": 0.52, "charge": -0.65, "hydrogen_bonds_accepted": 0}, {"atoms": "Si2–O11", "group": "OH₂", "length_ang": 1.886, "bond_order": 0.41, "charge": -0.71, "hydrogen_bonds_accepted": 0}]}], "barrier": {"at_25_C_kJ_per_mol": {"ωB97M-V": 26.1, "PBE0-D3(BJ)": 32.0, "r²SCAN-D4": 26.3, "LC-ωPBE-D3(BJ)": 34.6, "CCSD(T)": 36.5, "ωB97M-V in C-PCM": 29.4}, "range_over_the_methods_kJ_per_mol": 10.4, "that_range_as_percent_of_ωB97M-V's_barrier": 40, "by_ωB97M-V_it_runs": "from the separate reactants to saddle 1", "its_parts_by_ωB97M-V_kJ_per_mol": {"energy_in_a_vacuum": -70.3, "the_continuum": 29.7, "zero_point_energy": 7.2, "thermal_enthalpy": -4.1, "minus_T_times_entropy": 63.5}, "the_same_rise_by_the_structures'_B3LYP-D4_kJ_per_mol": 35.2}, "rates": [{"celsius": 25, "barrier_by_ωB97M-V_kJ_per_mol": 26.1, "log10_of_the_rate_per_second_with_1_mol_per_L_of_etchant": {"ωB97M-V": 8.2, "PBE0-D3(BJ)": 7.2, "r²SCAN-D4": 8.2, "LC-ωPBE-D3(BJ)": 6.7, "CCSD(T)": 6.4, "ωB97M-V in C-PCM": 7.6}, "log10_of_the_dilute_rate_constant_from_the_separate_reactants_by_ωB97M-V_L_per_mol_s": 8.2}, {"celsius": 80, "barrier_by_ωB97M-V_kJ_per_mol": 37.2, "log10_of_the_rate_per_second_with_1_mol_per_L_of_etchant": {"ωB97M-V": 7.4, "PBE0-D3(BJ)": 6.5, "r²SCAN-D4": 8.2, "LC-ωPBE-D3(BJ)": 6.1, "CCSD(T)": 5.8, "ωB97M-V in C-PCM": 6.9}}], "no_reactants'_complex": "By ωB97M-V at 25 °C, the lowest that was found lies above both the separate reactants and a saddle or held point that leads on from it, so it's left out, and the path starts from the separate reactants.", "another_path": {"mechanism": "associative: the centre takes a new group, and the bond breaks afterwards", "points": ["saddle 1", "intermediate 1", {"point": "saddle 5", "what": "Between the two ends of its descents, Si2–F7 forms, H17 moves from F7 to O9, H18 moves from O10 to O5, H19 moves from O11 to O10 and H21 moves from O9 to O11.", "unstable_mode_per_cm": "39i", "that_mode_mostly_changes": ["Si2–F7"], "free_energy_at_25_C_kJ_per_mol": {"ωB97M-V": 5.6, "PBE0-D3(BJ)": 13.6, "r²SCAN-D4": 0.5, "LC-ωPBE-D3(BJ)": 14.3, "CCSD(T)": 16.9, "ωB97M-V in C-PCM": 3.6}, "energy_without_thermal_terms_by_ωB97M-V_kJ_per_mol": -74.6, "centre": "Si2", "centre's_charge": 2.03, "centre's_neighbours": [{"atoms": "Si2–O5", "group": "O(Si), which leaves", "length_ang": 1.694, "bond_order": 0.62, "charge": -1.01, "hydrogen_bonds_accepted": 1}, {"atoms": "Si2–F1", "group": "F", "length_ang": 1.636, "bond_order": 0.58, "charge": -0.61, "hydrogen_bonds_accepted": 0, "angle_from_the_leaving_atom": 105}, {"atoms": "Si2–F3", "group": "F", "length_ang": 1.658, "bond_order": 0.57, "charge": -0.62, "hydrogen_bonds_accepted": 0, "angle_from_the_leaving_atom": 154}, {"atoms": "Si2–F4", "group": "F", "length_ang": 1.674, "bond_order": 0.54, "charge": -0.63, "hydrogen_bonds_accepted": 0, "angle_from_the_leaving_atom": 89}, {"atoms": "Si2–F7", "group": "FH", "length_ang": 2.643, "bond_order": 0.08, "charge": -0.55, "hydrogen_bonds_accepted": 0, "angle_from_the_leaving_atom": 79}, {"atoms": "Si2–F8", "group": "F", "length_ang": 1.689, "bond_order": 0.52, "charge": -0.62, "hydrogen_bonds_accepted": 0, "angle_from_the_leaving_atom": 89}], "other_changing_bonds": [{"atoms": "F7–H17", "length_ang": 1.011, "bond_order": 0.56}, {"atoms": "O9–H17", "length_ang": 1.417, "bond_order": 0.26}]}, "intermediate 3", "saddle 4", "the products' complex"], "barrier_at_25_C_kJ_per_mol": {"ωB97M-V": 26.1, "PBE0-D3(BJ)": 32.0, "r²SCAN-D4": 26.3, "LC-ωPBE-D3(BJ)": 34.6, "CCSD(T)": 36.5, "ωB97M-V in C-PCM": 29.4}}, "a_third_path": {"mechanism": "associative: the centre takes a new group, and the bond breaks afterwards", "points": [{"point": "held point 1", "what": "No lower saddle was found for this part, in which Si2–O11 forms. In its place this is the structure relaxed with Si2–O11 held apart, from which DFT falls to the bonded side when it's let go.", "force_left_on_that_bond_eV_per_ang": 0.03, "free_energy_at_25_C_kJ_per_mol": {"ωB97M-V": 40.7, "PBE0-D3(BJ)": 39.8, "r²SCAN-D4": 35.1, "LC-ωPBE-D3(BJ)": 43.2, "CCSD(T)": 47.0, "ωB97M-V in C-PCM": 39.3}, "energy_without_thermal_terms_by_ωB97M-V_kJ_per_mol": -23.6, "centre": "Si2", "centre's_charge": 2.13, "centre's_neighbours": [{"atoms": "Si2–O5", "group": "O(Si), which leaves", "length_ang": 1.572, "bond_order": 0.81, "charge": -1.02, "hydrogen_bonds_accepted": 0}, {"atoms": "Si2–F1", "group": "F", "length_ang": 1.585, "bond_order": 0.66, "charge": -0.57, "hydrogen_bonds_accepted": 0, "angle_from_the_leaving_atom": 113}, {"atoms": "Si2–F3", "group": "F", "length_ang": 1.59, "bond_order": 0.65, "charge": -0.57, "hydrogen_bonds_accepted": 0, "angle_from_the_leaving_atom": 111}, {"atoms": "Si2–F4", "group": "F", "length_ang": 1.584, "bond_order": 0.66, "charge": -0.57, "hydrogen_bonds_accepted": 0, "angle_from_the_leaving_atom": 112}, {"atoms": "Si2–O11", "group": "OH₂", "length_ang": 3.369, "bond_order": 0, "charge": -0.86, "hydrogen_bonds_accepted": 0, "angle_from_the_leaving_atom": 76}]}, {"point": "intermediate 4", "what": "an adduct", "molecules": "Si₂H₅O₂F₃ + HF₂⁻ + 2 H₂O", "free_energy_at_25_C_kJ_per_mol": {"ωB97M-V": 14.4, "PBE0-D3(BJ)": 9.0, "r²SCAN-D4": -0.1, "LC-ωPBE-D3(BJ)": 11.8, "CCSD(T)": 28.3, "ωB97M-V in C-PCM": 10.0}, "energy_without_thermal_terms_by_ωB97M-V_kJ_per_mol": -56.9, "centre": "Si2", "centre's_charge": 2.03, "centre's_neighbours": [{"atoms": "Si2–O5", "group": "O(Si), which leaves", "length_ang": 1.648, "bond_order": 0.7, "charge": -1.03, "hydrogen_bonds_accepted": 0}, {"atoms": "Si2–F1", "group": "F", "length_ang": 1.68, "bond_order": 0.52, "charge": -0.65, "hydrogen_bonds_accepted": 0, "angle_from_the_leaving_atom": 92}, {"atoms": "Si2–F3", "group": "F", "length_ang": 1.635, "bond_order": 0.6, "charge": -0.6, "hydrogen_bonds_accepted": 0, "angle_from_the_leaving_atom": 118}, {"atoms": "Si2–F4", "group": "F", "length_ang": 1.695, "bond_order": 0.51, "charge": -0.64, "hydrogen_bonds_accepted": 0, "angle_from_the_leaving_atom": 93}, {"atoms": "Si2–O11", "group": "OH₂", "length_ang": 1.717, "bond_order": 0.58, "charge": -0.74, "hydrogen_bonds_accepted": 0, "angle_from_the_leaving_atom": 122}]}, {"point": "saddle 6", "what": "Between the two ends of its descents, Si2–F7 forms and H15 moves from F7 to F8.", "unstable_mode_per_cm": "48i", "that_mode_mostly_changes": ["Si2–F7"], "free_energy_at_25_C_kJ_per_mol": {"ωB97M-V": 36.7, "PBE0-D3(BJ)": 38.8, "r²SCAN-D4": 26.2, "LC-ωPBE-D3(BJ)": 38.1, "CCSD(T)": 51.4, "ωB97M-V in C-PCM": 34.9}, "energy_without_thermal_terms_by_ωB97M-V_kJ_per_mol": -36.0, "centre": "Si2", "centre's_charge": 2.01, "centre's_neighbours": [{"atoms": "Si2–O5", "group": "O(Si), which leaves", "length_ang": 1.647, "bond_order": 0.67, "charge": -1.03, "hydrogen_bonds_accepted": 0}, {"atoms": "Si2–F1", "group": "F", "length_ang": 1.663, "bond_order": 0.55, "charge": -0.63, "hydrogen_bonds_accepted": 0, "angle_from_the_leaving_atom": 99}, {"atoms": "Si2–F3", "group": "F", "length_ang": 1.651, "bond_order": 0.58, "charge": -0.61, "hydrogen_bonds_accepted": 0, "angle_from_the_leaving_atom": 106}, {"atoms": "Si2–F4", "group": "F", "length_ang": 1.673, "bond_order": 0.54, "charge": -0.63, "hydrogen_bonds_accepted": 0, "angle_from_the_leaving_atom": 99}, {"atoms": "Si2–F7", "group": "FH", "length_ang": 2.902, "bond_order": 0.06, "charge": -0.61, "hydrogen_bonds_accepted": 0, "angle_from_the_leaving_atom": 180}, {"atoms": "Si2–O11", "group": "OH₂", "length_ang": 1.764, "bond_order": 0.52, "charge": -0.72, "hydrogen_bonds_accepted": 0, "angle_from_the_leaving_atom": 105}], "other_changing_bonds": [{"atoms": "F7–H15", "length_ang": 1.055, "bond_order": 0.5}, {"atoms": "F8–H15", "length_ang": 1.255, "bond_order": 0.32}]}, {"point": "intermediate 5", "what": "an adduct", "molecules": "Si₂H₅O₂F₄⁻ + HF + 2 H₂O", "free_energy_at_25_C_kJ_per_mol": {"ωB97M-V": -16.4, "PBE0-D3(BJ)": -5.8, "r²SCAN-D4": -21.2, "LC-ωPBE-D3(BJ)": -9.5, "CCSD(T)": -2.6, "ωB97M-V in C-PCM": -16.2}, "energy_without_thermal_terms_by_ωB97M-V_kJ_per_mol": -101.1, "centre": "Si2", "centre's_charge": 1.98, "centre's_neighbours": [{"atoms": "Si2–O5", "group": "O(Si), which leaves", "length_ang": 1.796, "bond_order": 0.49, "charge": -0.96, "hydrogen_bonds_accepted": 1}, {"atoms": "Si2–F1", "group": "F", "length_ang": 1.684, "bond_order": 0.53, "charge": -0.64, "hydrogen_bonds_accepted": 0, "angle_from_the_leaving_atom": 92}, {"atoms": "Si2–F3", "group": "F", "length_ang": 1.697, "bond_order": 0.49, "charge": -0.63, "hydrogen_bonds_accepted": 0, "angle_from_the_leaving_atom": 89}, {"atoms": "Si2–F4", "group": "F", "length_ang": 1.691, "bond_order": 0.52, "charge": -0.65, "hydrogen_bonds_accepted": 0, "angle_from_the_leaving_atom": 177}, {"atoms": "Si2–F7", "group": "F", "length_ang": 1.68, "bond_order": 0.52, "charge": -0.65, "hydrogen_bonds_accepted": 0, "angle_from_the_leaving_atom": 89}, {"atoms": "Si2–O10", "group": "OH₂", "length_ang": 1.887, "bond_order": 0.4, "charge": -0.71, "hydrogen_bonds_accepted": 0, "angle_from_the_leaving_atom": 89}]}, {"point": "saddle 7", "what": "Between the two ends of its descents, Si2–O11 breaks and H15 moves from O10 to F8.", "unstable_mode_per_cm": "92i", "that_mode_mostly_changes": ["Si2–O11"], "free_energy_at_25_C_kJ_per_mol": {"ωB97M-V": 4.7, "PBE0-D3(BJ)": 12.5, "r²SCAN-D4": -0.7, "LC-ωPBE-D3(BJ)": 14.0, "CCSD(T)": 14.8, "ωB97M-V in C-PCM": 3.0}, "energy_without_thermal_terms_by_ωB97M-V_kJ_per_mol": -73.7, "centre": "Si2", "centre's_charge": 2.03, "centre's_neighbours": [{"atoms": "Si2–O5", "group": "O(Si), which leaves", "length_ang": 1.684, "bond_order": 0.64, "charge": -1.0, "hydrogen_bonds_accepted": 1}, {"atoms": "Si2–F1", "group": "F", "length_ang": 1.692, "bond_order": 0.52, "charge": -0.62, "hydrogen_bonds_accepted": 0, "angle_from_the_leaving_atom": 90}, {"atoms": "Si2–F3", "group": "F", "length_ang": 1.649, "bond_order": 0.58, "charge": -0.61, "hydrogen_bonds_accepted": 0, "angle_from_the_leaving_atom": 146}, {"atoms": "Si2–F4", "group": "F", "length_ang": 1.633, "bond_order": 0.59, "charge": -0.61, "hydrogen_bonds_accepted": 0, "angle_from_the_leaving_atom": 109}, {"atoms": "Si2–F7", "group": "F", "length_ang": 1.69, "bond_order": 0.52, "charge": -0.61, "hydrogen_bonds_accepted": 1, "angle_from_the_leaving_atom": 89}, {"atoms": "Si2–O11", "group": "OH₂", "length_ang": 2.917, "bond_order": 0.06, "charge": -0.8, "hydrogen_bonds_accepted": 0, "angle_from_the_leaving_atom": 76}], "other_changing_bonds": [{"atoms": "F8–H15", "length_ang": 1.041, "bond_order": 0.52}, {"atoms": "O10–H15", "length_ang": 1.355, "bond_order": 0.3}]}, "intermediate 1", "saddle 2", "intermediate 2", "saddle 3", "intermediate 3", "saddle 4", "the products' complex"], "barrier_at_25_C_kJ_per_mol": {"ωB97M-V": 40.7, "PBE0-D3(BJ)": 39.8, "r²SCAN-D4": 35.1, "LC-ωPBE-D3(BJ)": 43.2, "CCSD(T)": 51.4, "ωB97M-V in C-PCM": 39.3}}, "other_minima": [{"point": "intermediate 6", "what": "an adduct", "molecules": "Si₂H₄O₂F₃⁻ + 2 HF + 2 H₂O", "free_energy_at_25_C_kJ_per_mol": {"ωB97M-V": 9.8, "PBE0-D3(BJ)": 10.1, "r²SCAN-D4": 3.1, "LC-ωPBE-D3(BJ)": 11.9, "CCSD(T)": 19.4, "ωB97M-V in C-PCM": 3.4}, "energy_without_thermal_terms_by_ωB97M-V_kJ_per_mol": -67.6, "centre": "Si2", "centre's_charge": 2.0, "centre's_neighbours": [{"atoms": "Si2–O5", "group": "O(Si), which leaves", "length_ang": 1.676, "bond_order": 0.64, "charge": -1.01, "hydrogen_bonds_accepted": 1}, {"atoms": "Si2–F1", "group": "F", "length_ang": 1.705, "bond_order": 0.5, "charge": -0.64, "hydrogen_bonds_accepted": 0, "angle_from_the_leaving_atom": 91}, {"atoms": "Si2–F3", "group": "F", "length_ang": 1.642, "bond_order": 0.59, "charge": -0.6, "hydrogen_bonds_accepted": 0, "angle_from_the_leaving_atom": 118}, {"atoms": "Si2–F4", "group": "F", "length_ang": 1.694, "bond_order": 0.51, "charge": -0.65, "hydrogen_bonds_accepted": 0, "angle_from_the_leaving_atom": 90}, {"atoms": "Si2–O11", "group": "OH", "length_ang": 1.671, "bond_order": 0.68, "charge": -0.85, "hydrogen_bonds_accepted": 1, "angle_from_the_leaving_atom": 121}]}, {"point": "intermediate 7", "what": "an adduct", "molecules": "Si₂H₅O₂F₄⁻ + HF + 2 H₂O", "free_energy_at_25_C_kJ_per_mol": {"ωB97M-V": -1.6, "PBE0-D3(BJ)": 4.5, "r²SCAN-D4": -12.0, "LC-ωPBE-D3(BJ)": 1.1, "CCSD(T)": 16.6, "ωB97M-V in C-PCM": -4.0}, "energy_without_thermal_terms_by_ωB97M-V_kJ_per_mol": -81.0, "centre": "Si2", "centre's_charge": 1.99, "centre's_neighbours": [{"atoms": "Si2–O5", "group": "OH(Si), which leaves", "length_ang": 1.866, "bond_order": 0.4, "charge": -0.85, "hydrogen_bonds_accepted": 0}, {"atoms": "Si2–F1", "group": "F", "length_ang": 1.679, "bond_order": 0.54, "charge": -0.64, "hydrogen_bonds_accepted": 0, "angle_from_the_leaving_atom": 176}, {"atoms": "Si2–F3", "group": "F", "length_ang": 1.684, "bond_order": 0.53, "charge": -0.64, "hydrogen_bonds_accepted": 0, "angle_from_the_leaving_atom": 90}, {"atoms": "Si2–F4", "group": "F", "length_ang": 1.696, "bond_order": 0.5, "charge": -0.63, "hydrogen_bonds_accepted": 0, "angle_from_the_leaving_atom": 86}, {"atoms": "Si2–F8", "group": "F", "length_ang": 1.682, "bond_order": 0.52, "charge": -0.64, "hydrogen_bonds_accepted": 0, "angle_from_the_leaving_atom": 88}, {"atoms": "Si2–O10", "group": "OH₂", "length_ang": 1.818, "bond_order": 0.47, "charge": -0.78, "hydrogen_bonds_accepted": 0, "angle_from_the_leaving_atom": 86}]}], "ways_into_side_wells": [{"from": "the reactants' complex", "to": "intermediate 6", "point": "saddle 8", "what": "Between the two ends of its descents, Si2–O10 forms and H15 moves from O10 to F8.", "unstable_mode_per_cm": "134i", "that_mode_mostly_changes": ["Si2–O10"], "free_energy_at_25_C_kJ_per_mol": {"ωB97M-V": 55.4, "PBE0-D3(BJ)": 58.1, "r²SCAN-D4": 48.4, "LC-ωPBE-D3(BJ)": 60.4, "CCSD(T)": 65.6, "ωB97M-V in C-PCM": 58.5}, "energy_without_thermal_terms_by_ωB97M-V_kJ_per_mol": -17.6, "centre": "Si2", "centre's_charge": 2.07, "centre's_neighbours": [{"atoms": "Si2–O5", "group": "O(Si), which leaves", "length_ang": 1.593, "bond_order": 0.77, "charge": -1.02, "hydrogen_bonds_accepted": 0}, {"atoms": "Si2–F1", "group": "F", "length_ang": 1.599, "bond_order": 0.64, "charge": -0.57, "hydrogen_bonds_accepted": 0, "angle_from_the_leaving_atom": 119}, {"atoms": "Si2–F3", "group": "F", "length_ang": 1.625, "bond_order": 0.6, "charge": -0.6, "hydrogen_bonds_accepted": 0, "angle_from_the_leaving_atom": 103}, {"atoms": "Si2–F4", "group": "F", "length_ang": 1.598, "bond_order": 0.64, "charge": -0.57, "hydrogen_bonds_accepted": 0, "angle_from_the_leaving_atom": 119}, {"atoms": "Si2–O10", "group": "OH₂", "length_ang": 2.283, "bond_order": 0.21, "charge": -0.69, "hydrogen_bonds_accepted": 1, "angle_from_the_leaving_atom": 81}], "other_changing_bonds": [{"atoms": "F8–H15", "length_ang": 1.38, "bond_order": 0.23}, {"atoms": "O10–H15", "length_ang": 1.053, "bond_order": 0.61}]}, {"from": "intermediate 5", "to": "intermediate 7", "point": "saddle 9", "what": "Between the two ends of its descents, H15 moves from O11 to O5.", "unstable_mode_per_cm": "476i", "that_mode_mostly_changes": ["O5–H15", "O11–H15"], "free_energy_at_25_C_kJ_per_mol": {"ωB97M-V": 3.4, "PBE0-D3(BJ)": 5.9, "r²SCAN-D4": -12.7, "LC-ωPBE-D3(BJ)": 3.6, "CCSD(T)": 24.2, "ωB97M-V in C-PCM": 3.8}, "energy_without_thermal_terms_by_ωB97M-V_kJ_per_mol": -75.7, "centre": "Si2", "centre's_charge": 1.98, "centre's_neighbours": [{"atoms": "Si2–O5", "group": "O(Si), which leaves", "length_ang": 1.827, "bond_order": 0.45, "charge": -0.92, "hydrogen_bonds_accepted": 1}, {"atoms": "Si2–F1", "group": "F", "length_ang": 1.687, "bond_order": 0.53, "charge": -0.64, "hydrogen_bonds_accepted": 0, "angle_from_the_leaving_atom": 178}, {"atoms": "Si2–F3", "group": "F", "length_ang": 1.699, "bond_order": 0.49, "charge": -0.63, "hydrogen_bonds_accepted": 0, "angle_from_the_leaving_atom": 88}, {"atoms": "Si2–F4", "group": "F", "length_ang": 1.686, "bond_order": 0.53, "charge": -0.64, "hydrogen_bonds_accepted": 0, "angle_from_the_leaving_atom": 90}, {"atoms": "Si2–F7", "group": "F", "length_ang": 1.678, "bond_order": 0.52, "charge": -0.64, "hydrogen_bonds_accepted": 0, "angle_from_the_leaving_atom": 89}, {"atoms": "Si2–O10", "group": "OH₂", "length_ang": 1.849, "bond_order": 0.44, "charge": -0.75, "hydrogen_bonds_accepted": 0, "angle_from_the_leaving_atom": 89}], "other_changing_bonds": [{"atoms": "O5–H15", "length_ang": 1.232, "bond_order": 0.38}, {"atoms": "O11–H15", "length_ang": 1.183, "bond_order": 0.44}]}, {"from": "intermediate 4", "to": "intermediate 6", "point": "saddle 10", "what": "Between the two ends of its descents, H15 moves from F8 to F7 and H20 moves from O11 to O9.", "unstable_mode_per_cm": "391i", "that_mode_mostly_changes": ["O11–H20", "O9–H20"], "free_energy_at_25_C_kJ_per_mol": {"ωB97M-V": 15.8, "PBE0-D3(BJ)": 9.5, "r²SCAN-D4": -0.9, "LC-ωPBE-D3(BJ)": 12.7, "CCSD(T)": 32.5, "ωB97M-V in C-PCM": 13.8}, "energy_without_thermal_terms_by_ωB97M-V_kJ_per_mol": -51.1, "centre": "Si2", "centre's_charge": 2.01, "centre's_neighbours": [{"atoms": "Si2–O5", "group": "O(Si), which leaves", "length_ang": 1.656, "bond_order": 0.69, "charge": -1.03, "hydrogen_bonds_accepted": 0}, {"atoms": "Si2–F1", "group": "F", "length_ang": 1.689, "bond_order": 0.52, "charge": -0.65, "hydrogen_bonds_accepted": 0, "angle_from_the_leaving_atom": 92}, {"atoms": "Si2–F3", "group": "F", "length_ang": 1.706, "bond_order": 0.49, "charge": -0.65, "hydrogen_bonds_accepted": 0, "angle_from_the_leaving_atom": 92}, {"atoms": "Si2–F4", "group": "F", "length_ang": 1.641, "bond_order": 0.59, "charge": -0.6, "hydrogen_bonds_accepted": 0, "angle_from_the_leaving_atom": 118}, {"atoms": "Si2–O11", "group": "OH", "length_ang": 1.691, "bond_order": 0.63, "charge": -0.81, "hydrogen_bonds_accepted": 1, "angle_from_the_leaving_atom": 122}], "other_changing_bonds": [{"atoms": "F7–H15", "length_ang": 1.175, "bond_order": 0.38}, {"atoms": "F8–H15", "length_ang": 1.111, "bond_order": 0.44}, {"atoms": "O9–H20", "length_ang": 1.17, "bond_order": 0.45}, {"atoms": "O11–H20", "length_ang": 1.243, "bond_order": 0.38}], "other_imaginary_modes_counted_as_real_per_cm": ["24i"]}], "net_reaction": {"about": "That bond's reaction with the neutral reagent, between separate molecules in the continuum with no explicit water, each at 1 mol/L but for water, which is pure. Against eight measured equilibria, ωB97M-V's net reactions are 28 kJ/mol (109%) too favourable for the four in which HF replaces a borate's OH, and 6 (47%) off on average for the rest. Against the NBS tables (Wagman et al., J. Phys. Chem. Ref. Data 11, Suppl. 2, 1982), ωB97M-V in SMD hydrates a lone HF 14 kJ/mol (43%) too weakly, and a water 4 kJ/mol (16%) too strongly, which by itself makes the side with HF too high.", "smiles": "F + F[Si](F)(F)O[SiH3] >> F[Si](F)(F)F + O[SiH3]", "free_energy_at_25_C_kJ_per_mol": {"ωB97M-V": -10.3, "PBE0-D3(BJ)": -9.0, "r²SCAN-D4": -14.7, "LC-ωPBE-D3(BJ)": -5.9, "CCSD(T)": -10.4, "ωB97M-V in C-PCM": -7.1}, "energy_without_thermal_terms_by_ωB97M-V_kJ_per_mol": -5.2}, "other_saddles_or_held_points": {"about": "These are the structures' own B3LYP-D4 energies, with no thermal terms, above the separate reactants. None is on the paths above.", "list": [{"between": ["the products' complex", "intermediate 7"], "is_a_saddle": true, "energy_kJ_per_mol": -55.3, "changing_bonds_ang": ["Si–O 2.70", "F–H 1.05", "O–H 1.34"]}, {"between": ["the products' complex", "an adduct"], "is_a_saddle": true, "energy_kJ_per_mol": -51.7, "changing_bonds_ang": ["Si–O 2.87"]}, {"between": ["the products' complex", "intermediate 5"], "is_a_saddle": true, "energy_kJ_per_mol": -47.7, "changing_bonds_ang": ["Si–O 2.81", "F–H 1.06", "O–H 1.57", "O–H 1.32"]}]}, "starts_in_the_search": 8510, "series": ["Si–OSiH₃, with OH or F on the centre, in which what changes is the number of F groups on the centre", "Si–OSiH₃, with F or OSiH₃ on the centre, in which what changes is the number of OSiH₃ groups on the centre", "SiF₃ bound to another Si through O, in which what changes is the group that leaves", "Si–OSiH₃, with F or CH₃ on the centre, in which what changes is the number of CH₃ groups on the centre", "SiF₃ bound to SiH₃ through a bridge, in which what changes is the bridge", "SiF₃–OSiH₃ with each etchant"], "structures_ang": {"the separate cluster": ["F -0.840 -1.371 2.127", "Si -1.008 -0.107 1.184", "F -0.867 1.173 2.108", "F -2.503 -0.129 0.655", "O 0.038 -0.112 0.014", "Si 1.081 0.096 -1.262", "H 1.416 1.532 -1.351", "H 0.395 -0.367 -2.486", "H 2.287 -0.714 -0.989"], "saddle 1": ["F -3.222 -0.491 -0.937", "Si -1.857 -1.076 -0.361", "F -2.051 -2.639 -0.715", "F -0.607 -0.745 -1.287", "O -1.659 -1.099 1.222", "Si -1.605 -0.159 2.596", "F 0.539 2.033 -0.045", "F -1.595 1.224 0.022", "O 2.705 -0.865 -1.908", "O 1.616 1.667 -2.591", "O 2.117 -0.083 0.666", "H -0.364 0.642 2.622", "H -2.803 0.704 2.674", "H -1.604 -1.117 3.725", "H -0.511 1.643 -0.015", "H 2.496 -0.686 -0.958", "H 2.090 -1.567 -2.169", "H 2.011 0.778 -2.461", "H 1.210 1.864 -1.723", "H 1.527 0.682 0.483", "H 1.567 -0.711 1.158"], "intermediate 1": ["F -0.786 -1.537 1.643", "Si -1.024 0.079 1.642", "F -0.192 0.189 3.115", "F -2.358 0.686 2.361", "O 0.051 1.095 0.890", "Si 1.408 1.884 1.442", "F -1.912 -0.085 0.199", "F 2.258 -1.645 -0.434", "O -1.776 -2.294 -1.437", "O 0.637 -1.246 -2.196", "O -0.172 1.337 -1.901", "H 1.059 2.843 2.515", "H 2.424 0.923 1.927", "H 1.943 2.622 0.275", "H -0.180 1.313 -0.919", "H -1.916 -1.581 -0.781", "H -1.713 -3.107 -0.912", "H -0.203 -1.721 -1.971", "H 1.572 -1.475 -1.162", "H 0.492 2.005 -2.130", "H 0.387 -0.286 -2.167"], "saddle 2": ["F 0.376 0.187 3.442", "Si 1.001 0.386 1.944", "F 2.633 0.324 2.223", "F 1.064 -1.238 1.542", "O -0.337 0.551 0.920", "Si -1.124 1.886 0.346", "F 2.179 0.703 -0.460", "F 1.128 2.069 2.021", "O 0.692 0.148 -2.298", "O -1.695 -1.796 0.382", "O -0.378 -2.271 -1.947", "H -1.715 2.683 1.448", "H -2.222 1.377 -0.512", "H -0.242 2.753 -0.468", "H -1.207 -0.974 0.629", "H 0.318 -0.775 -2.190", "H 1.565 0.468 -1.229", "H -2.605 -1.507 0.215", "H -0.885 -2.169 -1.100", "H 0.291 -2.949 -1.762", "H 1.162 0.146 -3.146"], "intermediate 2": ["F 1.362 -0.352 1.216", "Si 0.016 0.615 1.673", "F 1.019 1.984 1.751", "F -1.342 1.553 2.103", "O -0.329 0.936 -0.060", "Si -1.335 2.101 -0.654", "F 0.324 0.274 3.308", "F -0.987 -0.796 1.594", "O -0.919 -2.674 -0.304", "O 2.742 -1.141 -0.941", "O 0.278 -0.869 -1.690", "H -1.015 3.449 -0.124", "H -1.128 2.115 -2.126", "H -2.767 1.806 -0.400", "H 0.041 -0.081 -1.028", "H -0.197 -1.670 -1.269", "H -1.027 -2.053 0.456", "H 3.362 -0.481 -1.289", "H 2.447 -0.794 -0.070", "H 1.274 -1.020 -1.558", "H -1.818 -2.899 -0.588"], "saddle 3": ["F 1.240 -0.539 1.208", "Si 0.011 0.552 1.674", "F 1.131 1.819 1.674", "F -1.247 1.635 2.035", "O -0.334 0.872 -0.108", "Si -1.317 2.093 -0.687", "F 0.290 0.239 3.308", "F -1.120 -0.744 1.610", "O -0.917 -2.722 -0.236", "O 2.814 -1.006 -0.945", "O 0.249 -0.845 -1.708", "H -0.881 3.412 -0.184", "H -1.156 2.051 -2.161", "H -2.741 1.859 -0.360", "H -0.027 0.031 -0.904", "H -0.172 -1.655 -1.295", "H -1.066 -2.073 0.489", "H 3.366 -0.255 -1.212", "H 2.444 -0.756 -0.071", "H 1.234 -0.965 -1.613", "H -1.802 -3.004 -0.515"], "intermediate 3": ["F 1.100 -0.518 1.255", "Si -0.111 0.601 1.668", "F 1.030 1.842 1.657", "F -1.355 1.724 1.898", "O -0.373 0.897 -0.185", "Si -1.280 2.153 -0.855", "F 0.083 0.334 3.311", "F -1.266 -0.655 1.556", "O -1.157 -2.696 -0.256", "O 2.818 -1.056 -0.790", "O 0.253 -0.931 -1.783", "H -0.798 3.446 -0.334", "H -1.027 2.059 -2.311", "H -2.721 1.969 -0.589", "H -0.086 0.129 -0.851", "H -0.651 -3.434 0.117", "H -1.208 -2.033 0.466", "H 3.370 -0.301 -1.046", "H 2.362 -0.773 0.030", "H 1.216 -1.060 -1.610", "H -0.199 -1.696 -1.346"], "saddle 4": ["F 1.534 2.988 -2.030", "Si 0.735 1.842 -1.201", "F -0.731 2.640 -1.204", "F 0.117 0.762 -2.272", "O -1.002 -0.166 0.288", "Si -2.593 0.256 0.120", "F 2.083 0.832 -1.054", "F 0.875 2.165 0.401", "O 0.129 -2.380 -0.659", "O 0.627 -0.322 2.502", "O 2.366 -1.396 0.598", "H -2.781 1.520 0.865", "H -2.964 0.437 -1.305", "H -3.475 -0.791 0.700", "H -0.660 -1.000 -0.145", "H 2.420 -0.614 0.016", "H 1.007 -2.144 -0.265", "H 0.239 -0.974 3.106", "H -0.043 -0.210 1.787", "H 1.846 -1.068 1.369", "H 0.271 -2.376 -1.618"], "the products' complex": ["F 0.736 0.600 3.408", "Si 0.047 0.979 1.922", "F -0.216 -0.660 1.563", "F 1.564 0.866 1.119", "O 1.815 -0.973 -0.778", "Si 0.914 -2.366 -0.810", "F 0.319 2.628 2.144", "F -1.507 1.107 2.559", "O -2.770 -0.122 -0.452", "O 0.723 1.307 -1.980", "O -0.719 1.406 0.252", "H -0.525 -2.092 -1.043", "H 1.440 -3.141 -1.959", "H 1.076 -3.153 0.435", "H 1.743 -0.391 0.016", "H -2.407 -0.976 -0.739", "H -3.236 0.221 -1.232", "H 1.232 0.492 -1.779", "H 1.390 2.002 -2.089", "H -1.502 0.836 -0.006", "H -0.118 1.429 -0.550"], "saddle 5": ["F 0.411 0.821 3.492", "Si 1.049 0.603 2.001", "F 2.674 0.560 2.331", "F 1.055 -1.071 2.029", "O -0.290 0.545 0.965", "Si -1.105 1.733 0.158", "F 2.241 0.248 -0.331", "F 1.239 2.241 1.637", "O 0.989 -0.104 -2.380", "O -1.494 -1.888 0.550", "O -1.066 -1.781 -2.133", "H -1.637 2.757 1.091", "H -2.242 1.066 -0.519", "H -0.263 2.394 -0.866", "H -1.006 -2.604 0.984", "H 0.625 0.728 -2.722", "H 1.688 0.108 -1.166", "H -1.004 -1.065 0.791", "H -1.236 -1.901 -1.162", "H -0.841 -2.663 -2.466", "H 0.211 -0.728 -2.287"], "held point 1": ["F -3.058 -0.875 0.871", "Si -2.630 -0.578 -0.626", "F -3.610 -1.443 -1.531", "F -2.979 0.935 -0.939", "O -1.125 -0.919 -0.919", "Si 0.265 -1.728 -1.342", "F 2.818 1.734 -0.278", "F 2.992 0.094 1.302", "O 0.301 2.351 -0.883", "O 0.607 -0.841 2.030", "O -0.925 1.440 1.465", "H 1.400 -0.813 -1.125", "H 0.152 -2.093 -2.771", "H 0.380 -2.941 -0.507", "H 2.907 0.913 0.509", "H 0.025 1.798 -1.629", "H 1.244 2.105 -0.715", "H 1.512 -0.527 1.785", "H 0.652 -1.012 2.983", "H -0.411 0.633 1.687", "H -0.516 1.766 0.633"], "intermediate 4": ["F -2.207 -0.670 1.181", "Si -1.741 -0.231 -0.373", "F -3.035 0.763 -0.487", "F -1.174 0.352 -1.860", "O -1.896 -1.774 -0.931", "Si -1.660 -2.544 -2.372", "F 3.504 1.829 0.819", "F 2.781 1.202 2.892", "O 1.631 1.386 -0.951", "O 0.398 0.147 2.722", "O -0.272 0.337 0.309", "H -0.240 -2.458 -2.793", "H -2.524 -1.968 -3.430", "H -2.024 -3.965 -2.164", "H 3.152 1.519 1.858", "H 1.380 2.240 -1.335", "H 2.356 1.585 -0.298", "H 1.298 0.561 2.827", "H -0.195 0.648 3.304", "H -0.029 0.256 1.325", "H 0.497 0.784 -0.244"], "saddle 6": ["F -1.555 -0.004 1.486", "Si -1.206 0.247 -0.120", "F -2.357 1.430 -0.161", "F -0.543 0.883 -1.518", "O -1.904 -1.106 -0.750", "Si -1.921 -1.873 -2.204", "F 0.038 2.627 0.978", "F 1.156 2.173 2.948", "O 2.538 0.093 -1.191", "O 1.353 -0.362 2.648", "O 0.441 -0.226 0.297", "H -0.541 -2.212 -2.633", "H -2.555 -1.026 -3.244", "H -2.705 -3.119 -2.043", "H 0.549 2.430 1.881", "H 2.457 -0.371 -2.040", "H 2.704 1.020 -1.432", "H 1.298 0.614 2.878", "H 0.761 -0.814 3.269", "H 0.770 -0.338 1.276", "H 1.223 -0.066 -0.326"], "intermediate 5": ["F 2.283 1.613 1.289", "Si 0.720 1.003 1.140", "F 1.177 -0.529 1.710", "F 0.330 1.482 2.714", "O 1.046 0.434 -0.532", "Si 1.861 -0.942 -0.961", "F 0.112 2.438 0.511", "F 0.022 1.585 -2.384", "O -2.386 1.245 -1.102", "O -1.035 0.326 0.992", "O -1.460 -2.295 1.048", "H 3.196 -1.018 -0.323", "H 1.093 -2.172 -0.646", "H 2.037 -0.871 -2.433", "H 0.475 1.130 -1.580", "H -1.645 1.410 -1.724", "H -2.928 0.563 -1.529", "H -1.569 0.657 0.209", "H -1.146 -0.667 1.029", "H -0.723 -2.753 0.613", "H -1.459 -2.638 1.956"], "saddle 7": ["F 1.050 1.109 2.577", "Si 1.280 0.980 0.906", "F 2.689 0.185 1.223", "F 1.688 2.549 0.712", "O -0.385 0.830 0.695", "Si -1.609 0.983 1.807", "F 1.505 0.591 -0.723", "F -0.951 -2.648 -0.841", "O 0.506 0.431 -3.297", "O -1.398 -0.400 -1.532", "O 0.770 -1.875 1.229", "H -1.560 -0.083 2.834", "H -2.865 0.843 1.032", "H -1.588 2.314 2.456", "H -1.157 -1.684 -1.175", "H -1.017 0.119 -0.779", "H 0.947 -0.263 -3.810", "H 1.055 0.543 -2.496", "H -0.817 -0.169 -2.301", "H 1.661 -2.159 0.978", "H 0.197 -2.197 0.505"], "intermediate 6": ["F 1.049 -0.205 2.402", "Si 0.979 0.578 0.888", "F 2.327 1.419 1.302", "F 0.951 1.393 -0.596", "O 1.169 -0.883 0.087", "Si 1.463 -2.415 0.659", "F -1.815 0.484 -2.610", "F -1.893 0.775 3.276", "O -2.111 2.300 -0.563", "O 0.236 -0.793 -2.494", "O -0.542 1.149 1.279", "H 2.728 -2.459 1.428", "H 0.343 -2.907 1.493", "H 1.589 -3.273 -0.543", "H 0.079 -1.725 -2.716", "H -0.956 -0.064 -2.548", "H -1.805 3.166 -0.877", "H -2.024 1.706 -1.338", "H 0.607 -0.793 -1.575", "H -1.056 1.635 0.578", "H -1.320 0.913 2.469"], "intermediate 7": ["F -1.045 2.414 -2.060", "Si -0.445 0.970 -1.450", "F 0.750 0.854 -2.632", "F -1.495 0.042 -2.405", "O 0.104 -0.655 -0.715", "Si -0.608 -2.163 -0.997", "F -1.232 0.671 2.130", "F 0.636 1.732 -0.410", "O 2.175 -0.731 0.684", "O -1.709 0.991 -0.144", "O 1.254 0.386 2.921", "H -2.036 -2.119 -0.630", "H -0.420 -2.575 -2.403", "H 0.125 -3.084 -0.100", "H 0.312 0.539 2.646", "H 1.917 -0.285 1.543", "H 0.992 -0.646 -0.143", "H -1.448 0.837 0.989", "H -2.322 1.738 -0.224", "H 1.616 1.269 3.095", "H 2.879 -0.184 0.303"], "saddle 8": ["F -0.096 1.869 -1.809", "Si 0.299 0.324 -1.932", "F -0.506 -0.006 -3.305", "F 1.778 0.077 -2.482", "O -0.334 -0.711 -0.899", "Si -1.385 -1.899 -0.431", "F 2.595 -1.198 0.759", "F 0.014 1.444 1.724", "O -2.288 1.975 0.560", "O 1.528 0.860 -0.085", "O 0.358 -1.017 2.706", "H -2.266 -1.359 0.625", "H -2.191 -2.325 -1.599", "H -0.591 -3.036 0.081", "H 0.893 1.162 0.698", "H -2.042 2.256 -0.333", "H -1.423 1.775 1.001", "H 2.200 -0.357 0.404", "H 2.170 1.575 -0.225", "H 0.180 -0.100 2.382", "H 1.106 -1.309 2.159"], "saddle 9": ["F 2.087 -2.675 -0.052", "Si 1.078 -1.411 0.428", "F 2.275 -0.801 1.468", "F 0.399 -2.357 1.647", "O 0.027 -0.005 0.935", "Si 0.466 1.250 1.941", "F -0.105 -1.841 -0.681", "F 0.483 0.927 -2.390", "O -2.052 0.556 -2.278", "O 1.809 -0.359 -0.904", "O -2.275 -0.010 0.209", "H 1.626 1.988 1.394", "H 0.758 0.779 3.314", "H -0.711 2.151 1.979", "H -1.147 -0.041 0.566", "H -2.490 1.386 -2.522", "H -1.066 0.732 -2.358", "H 1.177 0.244 -1.578", "H 2.564 0.179 -0.621", "H -2.652 -0.901 0.295", "H -2.254 0.212 -0.794"], "saddle 10": ["F 2.490 -1.319 0.513", "Si 1.573 -0.841 -0.823", "F 0.566 -0.434 -2.138", "F 1.864 -2.293 -1.528", "O 2.615 0.404 -1.152", "Si 2.683 1.584 -2.301", "F 0.191 -0.985 2.699", "F -1.740 -0.181 3.619", "O -1.990 0.035 -0.490", "O -3.329 0.582 1.648", "O 0.227 -0.639 0.180", "H 2.790 1.006 -3.662", "H 1.495 2.470 -2.235", "H 3.898 2.386 -2.021", "H -0.799 -0.573 3.178", "H -2.423 -0.698 -0.959", "H -2.546 0.226 0.349", "H -2.780 0.290 2.420", "H -4.155 0.078 1.712", "H -0.914 -0.301 -0.181", "H 0.286 -0.797 1.173"]}, "run_times": ["search by a learned potential (OrbMol-v2) plus a model of solvation, 3 runs (12 to 21 atoms): 138 to 1,159 s each on 16 vCPUs (AMD EPYC).", "convergence of saddles, with the descents to their ends, by B3LYP-D4 in C-PCM water, in PySCF, 15 runs (21 atoms): 185 to 770 s each on 8 vCPUs (AMD EPYC).", "relaxation of the lowest candidates by B3LYP-D4 in C-PCM water, in PySCF, 11 runs (21 atoms): 54 to 457 s each on 8 vCPUs (AMD EPYC).", "vibrations by B3LYP-D4 in C-PCM water, in PySCF, 20 runs (21 atoms): 378 to 831 s each on 16 vCPUs (AMD EPYC).", "def2-TZVPD single points in PySCF, in four functionals in SMD water, and in ωB97M-V also in C-PCM and a vacuum, 29 runs (2 to 21 atoms): 11 to 675 s each on 4 vCPUs (AMD EPYC, Intel Xeon).", "search by a learned potential (OrbMol-v2) plus a model of solvation, 4 runs (2 to 9 atoms): 11 to 175 s each on 4 vCPUs (AMD EPYC, Intel Xeon).", "relaxation of the lowest candidates by B3LYP-D4 in C-PCM water, in PySCF, 8 runs (2 to 12 atoms): 12 to 142 s each on 4 vCPUs (AMD EPYC, Intel Xeon).", "vibrations by B3LYP-D4 in C-PCM water, in PySCF, 7 runs (2 to 12 atoms): 7 to 189 s each on 4 vCPUs (AMD EPYC, Intel Xeon)."]}